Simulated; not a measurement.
{"formula": "La2ZnPdO6", "space_group": "P2_1/c", "property": "point defect", "of": {"defect": "Li on Zn's site"}, "method": {"name": "HSE06 supercell at one k-point, with the atoms held where r²SCAN left them after a search in PBEsol, and corrected for its size", "program": "VASP 6.6.1, with our DFT code for the band gap and the permittivities, and pydefect 0.10.1 for the correction", "known_error": "Only two deep acceptors' levels were checked, which were 0.06 and 0.13 eV deeper than measured; it binds localised holes less deeply than our study in r²SCAN, by up to 2 eV in the widest gaps."}, "notes": ["Charges from +1 to −1 were calculated, in a supercell of 80 atoms whose images lie 11.2 Å apart. There, at one mean-value k-point, away from Γ, VASP relaxed nine defect structures with PBEsol, and then, with r²SCAN, the best at each charge that the defect held. A relaxation stops, often at its first step in the second functional, once it is predicted to gain under 4 meV more in the first or 8 meV in the second, and that gain is counted. One that runs out of steps may have up to 50 meV left. The size correction (after Kumagai and Oba) uses a static permittivity of 22 to 23 by axis.", "Only the nearest neighbours are listed, so longer bonds may be left out.", "In such a compound of Pd, HSE06's gap may be too wide as well as too narrow, and the levels' depths err with it.", "The remaining notes are on the crystal's structure and ground state.", "The gap of an oxide of Zn, Cd, In or tetravalent Sn in r²SCAN is often half the real one."], "caution": "Some of these results are doubtful; see the notes after them.", "values": {"host_band_gap_eV": 2.94, "stable_charges": [0, -1], "further_charges_may_be_stable": true, "transition_levels": [{"charges": "0/-1", "above_valence_band_eV": null, "below_conduction_band_eV": null}]}, "structure": {"cell": {"a": 5.583, "b": 5.652, "c": 9.673, "beta": 125.22}, "sites": [["La", "4e", 0.2594, 0.0451, 0.7496], ["Zn", "2a", 0, 0, 0], ["Pd", "2d", 0.5, 0, 0.5], ["O", "4e", 0.169, 0.0186, 0.253], ["O", "4e", 0.2573, 0.7064, 0.0448], ["O", "4e", 0.3409, 0.213, 0.0456]], "relaxed_in": "r²SCAN", "starting_structure": "a calculated one from the Alexandria database"}, "ground_state": {"method": "r²SCAN", "program": "our DFT code", "energy_above_hull_meV_per_atom": 0, "magnetic_order": "none"}, "notes_on_the_results": {"notes": ["VASP then ran HSE06 on two of the defect's structures and on the perfect cell, with the atoms held. Those are the states that were stable in r²SCAN or might become so, and the hybrid hasn't tested any other charge. The valence-band top is the perfect cell's highest level, moved by r²SCAN's step from its k-point to the true top, and the gap of 2.9 eV is HSE06's by our DFT code.", "As the Fermi level rises through the gap, the defect's charge goes from 0 to −1. (0/−1) isn't settled: at a charge of 0, the study in r²SCAN, with self-interaction taken out, traps its hole, and the hybrid binds it less than that study does, and by under 0.6 eV if at all, on a structure from that study. It isn't known whether the defect can turn positive.", "Counting from the valence-band top, the study from r²SCAN's energies, in the same gap, has (0/−1) at 0.31 eV. That study's energy at a charge of 0 isn't plain r²SCAN's, whose self-interaction tends to spread a carrier. The trapped hole's energy is taken from its orbital, as calculated in the same structure without that carrier.", "At a charge of −1, it has 6 O at 2.06 to 2.11 Å, where Zn had 6 O at 2.07 Å.", "With self-interaction taken out, the study in r²SCAN traps a hole 0.31 eV from the valence-band top, at a charge of 0. Methods can differ by half an eV or more on such a carrier, even on one structure.", "These further numbers aren't settled. A state at a charge of 0 isn't counted, since a carrier is bound less than in r²SCAN with its self-interaction taken out. If it is counted, then by HSE06's own states, at 0 and −1, (0/−1) lies 0.19 eV above the valence-band top. The energy of so spread a hole depends on the cell. At its one k-point, the perfect crystal's highest filled level lies 0.10 eV below the valence-band top, and the hole gains up to 0.13 eV by exchange with itself.", "No starting structure put a second hole into the first one's distortion, so a state with two may lie lower than any here, which would deepen its level or add one."]}, "run_times": {"this_property": ["Our DFT code, r²SCAN single point (20 atoms, 36 k-points): 16 s on 4 vCPUs (Intel Xeon).", "Our DFT code, HSE06 single point (20 atoms, 32 k-points): 1.9 min on 16 vCPUs (Intel Xeon).", "Our DFT code, r²SCAN single point with band energies (20 atoms, 72 k-points, bands at 4 k-points): 24 s on 4 vCPUs (Intel Xeon).", "Our DFT code, r²SCAN DFPT Γ-point phonons, permittivity and Born charges with their ground state (20 atoms, 75 k-points, further k-points of its own for the field's response): 82 s on 16 vCPUs (Intel Xeon).", "pydefect, finite-size charge corrections, 14 runs: 1 to 3 s each on 4 vCPUs (AMD EPYC), summing to 29 s.", "Its runs, timed or not, include those on the perfect crystal, and the semilocal search for the defect's structures."]}}